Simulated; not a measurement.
{"formula": "Sr3Ti2O7", "space_group": "I4/mmm", "property": "an insulator's quasiparticle gap, as photoemission measures it", "method": {"name": "G₀W₀, starting from the crystal as relaxed in r²SCAN", "program": "dft", "settings": {"start": "PBE"}, "as_run": ["G₀W₀ from PBE, by the DFT code, on the structure that r²SCAN relaxed in the DFT code, with the screening's full dependence on frequency and without spin–orbit coupling or phonons."], "by_quantity": ["band gap, least direct gap: G₀W₀ from PBE"], "in_general": "One step of many-body perturbation theory corrects a starting functional's band edges for screened exchange and correlation. Excitons, phonons and spin–orbit coupling, which usually lower absorption edges, are left out. Started from r²SCAN it averaged 0.1 eV above 24 simple solids' measured gaps, and started from HSE06 0.3, scattering by 0.2. Those tests extrapolated the basis, where this calculation takes the DFT code's correction for it, and their errors needn't hold where compact d or f levels form a band edge. The DFT code calculates the quasiparticle levels. Our own scripts extrapolate them in k-points, apply the DFT code's correction for the incomplete basis, interpolate the corrections onto the crystal's denser bands, and for heavy atoms may estimate spin–orbit coupling from its effect in r²SCAN.", "caveats": ["One step of GW depends on its start. From PBE it usually leaves gaps too narrow, most with shallow filled d levels, or where it more than doubles PBE's gap."]}, "notes": ["G₀W₀ from PBE, by the DFT code, on the structure that r²SCAN relaxed in the DFT code, with the screening's full dependence on frequency and without spin–orbit coupling or phonons."], "caution": "Some of these results are doubtful; see the notes after them.", "structure": {"cell": {"a": 3.902, "c": 20.343}, "sites": [["Sr", "2a", 0, 0, 0], ["Sr", "4e", 0, 0, 0.1843], ["Ti", "4e", 0, 0, 0.4024], ["O", "2b", 0, 0, 0.5], ["O", "4e", 0, 0, 0.3064], ["O", "8g", 0, 0.5, 0.0961]], "relaxed_in": "r²SCAN", "starting_structure": "a measured one from the Crystallography Open Database"}, "values": {"band_gap_by_G₀W₀_from_PBE_in_eV": 3.67, "least_direct_gap_by_G₀W₀_from_PBE_in_eV": 3.99, "excess_of_the_least_direct_gap_over_the_band_gap_by_G₀W₀_from_PBE_in_eV": 0.31}, "notes_on_the_results": {"notes": ["Band gap by G₀W₀: 3.67 eV, indirect, from the zone-boundary point k = (0.5, 0.5, 0) to Γ. The least direct gap is 3.99 eV, at Γ. Here k is in the reciprocal axes of the conventional cell.", "In PBE, G₀W₀'s two edge states lie 1.97 eV apart. With bare exact exchange in place of PBE's exchange and correlation they would lie 14.7 eV apart, so screening takes back 11.1 eV. The quasiparticles' weights Z are 0.73 at the top and 0.75 at the bottom.", "Convergence: 72 k-points, with the screening and the empty bands cut off at 100 eV, give an unconverged 3.71 eV between the final edge states. Extrapolating the mesh, from 36 and 72 points, changes that by 0.00 eV. The DFT code's own correction for the incomplete basis, taken from two further runs on that finer mesh, one without it and one with it and with the program's own choice of bands and screening cutoff, changes those states' separation by −0.04 eV. The numerical error is about ±0.25 eV, mostly from the basis. That error's share from the basis isn't measured for this crystal, but is taken as 40% of the correction, and at least 0.25 eV.", "The compact d levels of Ti converge very slowly with the basis in GW, so where they form a band edge, the gap rests on the DFT code's correction for that basis, and may be off by a few tenths of an eV. But its accuracy isn't established for Ti, where the error may be larger. Spin–orbit coupling changes r²SCAN's gap by under 0.02 eV."], "on_the_method": {"caveats": ["The compact d levels of Ti converge very slowly with the basis in GW, so where they form a band edge, the gap rests on the DFT code's correction for that basis, and may be off by a few tenths of an eV. But its accuracy isn't established for Ti, where the error may be larger.", "The numerical error is about ±0.25 eV, mostly from the basis. That error's share from the basis isn't measured for this crystal, but is taken as 40% of the correction, and at least 0.25 eV."], "uncertainty_of_the_calculation": {"band gap": "0.25 eV"}}}, "run_times": {"this_calculation": ["G₀W₀@PBE quasiparticle energies with their ground state (12 atoms, 36 k-points, 400 bands, 100 eV screening cutoff): 4.3 min on 4 vCPUs (AMD EPYC).", "G₀W₀@PBE quasiparticle energies with their ground state (12 atoms, 72 k-points, 400 bands, 100 eV screening cutoff): 5.2 min on 16 vCPUs (AMD EPYC).", "G₀W₀@PBE quasiparticle energies without the basis correction, with their ground state (12 atoms, 72 k-points, 400 bands, 100 eV screening cutoff): 2.6 min on 4 vCPUs (Intel Xeon).", "G₀W₀@PBE quasiparticle energies with the basis correction, with their ground state (12 atoms, 72 k-points, 279 bands, 100 eV screening cutoff): 3.0 min on 4 vCPUs (Intel Xeon).", "r²SCAN single point with band energies, 2 runs (12 atoms, 64 k-points): 5 s (bands at 1 k-point) and 6 s (bands at 12 k-points) on 4 vCPUs.", "r²SCAN+SOC single point with band energies (12 atoms, 64 k-points, with a search for the band edges over many further k-points): 18 s on 16 vCPUs (Intel Xeon).", "Together these used 2.1 vCPU-hours."]}}